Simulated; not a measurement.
{"series": "A molecule breaks one of a surface atom's bonds (the proton's relay: none; the surface: 4H-SiC(0001), with one H on each top Si atom; the site: 1; the bond: to H; the atom's end groups: H; the atom's bonds to the solid: 3)", "what_changes": "the etchant", "about": "These values are gathered from the members' own records, and the series may have further members that aren't given here. A pair of members is compared in the methods that have both. The methods disagree on it if two put it in opposite orders, each by more than any stated margin, and it's otherwise too close to tell if one is within that margin. Signs are counted likewise. A percentage is null where the mean size is within the margin. Agreement between methods doesn't show that they're right.", "quantities": [{"quantity": "the barrier from the lowest earlier minimum on the surface to the saddle, in eV", "methods_and_checks": ["Plane-wave PAW DFT on slabs in VASP 6.6.1, with no zero-point terms. A learned potential proposed the structures, r²SCAN+rVV10 converged them, and any other method is a single point on those. Where 17 saddles from the same search were set against experiments, mostly for small molecules on silicon and metals, r²SCAN+rVV10's energy from the gas was off by 0.38 eV on average (70% of their mean size), and too low in 16. Against seven measured activation energies of eliminations from silanes, halodisilanes and germanes in the gas, r²SCAN+rVV10 with zero-point terms was off by 0.18 eV on average (8%), and missed our mark on the changes between like reactions (0.28 eV off, or about 100% of their mean size). On those molecules ωB97M-V (7%) and CCSD(T) (5%) met our marks. The highest step of one atom's removal didn't predict the measured activation energies of eight whole etches of Si and SiO₂, and missed our mark. Three of those, all by halogens or their atoms, had a stage for which no path to a stable product was found, and the other five were off by 0.8 eV on average (about 80%). These checks, and any counts of repeated searches, are from calculations in our DFT code, another code. The quickest 26 of 28 steps that were searched afresh in both codes had the same sort of outcome, though in one a search found only a part of the path. Their r²SCAN+rVV10 barriers and other energies differed by a mean 0.018 eV (under 2%), and by at most 0.05 eV but for two reaction energies (0.13 and 0.28 eV), whose searches probably found different products. The other 2 weren't compared. RPBE has no dispersion term, so can put a state that dispersion binds, as it does a large adsorbed molecule, far too high. The methods' agreement is therefore also counted without it. A value “on a cluster” is a hybrid's on the slab, corrected to the named method on a cluster that is cut from it, and so isn't independent of that hybrid's."], "members": [{"member": "HCl", "note": "Its own record lists a doubt.", "r²SCAN+rVV10": 1.7, "CCSD(T) on a cluster": 1.97, "HSE06-D3(BJ)": 1.73, "rev-vdW-DF2": 1.61, "RPBE": 1.96, "ωB97M-V on a cluster": 1.86}, {"member": "HF", "note": "Its own record lists a doubt.", "r²SCAN+rVV10": 1.47, "CCSD(T) on a cluster": 1.76, "HSE06-D3(BJ)": 1.62, "rev-vdW-DF2": 1.42, "RPBE": 1.74, "ωB97M-V on a cluster": 1.62}, {"member": "H₂O", "note": "Its own record lists a doubt.", "r²SCAN+rVV10": 1.62, "CCSD(T) on a cluster": 1.82, "HSE06-D3(BJ)": 1.66, "rev-vdW-DF2": 1.6, "RPBE": 2.0, "ωB97M-V on a cluster": 1.71}], "agreement": {"margin": 0.03, "all methods but CCSD(T) on a cluster and RPBE and ωB97M-V on a cluster": {"on_each_member's_sign": {"agree": 3, "disagree": 0}, "on_each_pair's_order": {"agree": 2, "disagree": 0, "too_close_to_tell": 1}}, "all methods": {"on_each_member's_sign": {"agree": 3, "disagree": 0}, "on_each_pair's_order": {"agree": 2, "disagree": 1}}, "HSE06-D3(BJ) against r²SCAN+rVV10": {"on_each_member's_sign": {"agree": 3, "disagree": 0}, "on_each_pair's_order": {"agree": 3, "disagree": 0}, "mean_difference": 0.0733, "mean_absolute_difference_as_percent_of_the_mean_size": 4.6, "mean_absolute_difference_in_changes_between_members_as_percent_of_their_mean_size": 52.2}, "rev-vdW-DF2 against r²SCAN+rVV10": {"on_each_member's_sign": {"agree": 3, "disagree": 0}, "on_each_pair's_order": {"agree": 2, "disagree": 0, "too_close_to_tell": 1}, "mean_difference": -0.0533, "mean_absolute_difference_as_percent_of_the_mean_size": 3.3, "mean_absolute_difference_in_changes_between_members_as_percent_of_their_mean_size": 30.4}, "CCSD(T) on a cluster against r²SCAN+rVV10": {"on_each_member's_sign": {"agree": 3, "disagree": 0}, "on_each_pair's_order": {"agree": 3, "disagree": 0}, "mean_difference": 0.253, "mean_absolute_difference_as_percent_of_the_mean_size": 15.9, "mean_absolute_difference_in_changes_between_members_as_percent_of_their_mean_size": 39.1}, "RPBE against r²SCAN+rVV10": {"on_each_member's_sign": {"agree": 3, "disagree": 0}, "on_each_pair's_order": {"agree": 2, "disagree": 1}, "mean_difference": 0.303, "mean_absolute_difference_as_percent_of_the_mean_size": 19.0, "mean_absolute_difference_in_changes_between_members_as_percent_of_their_mean_size": 52.2}, "ωB97M-V on a cluster against r²SCAN+rVV10": {"on_each_member's_sign": {"agree": 3, "disagree": 0}, "on_each_pair's_order": {"agree": 3, "disagree": 0}, "mean_difference": 0.133, "mean_absolute_difference_as_percent_of_the_mean_size": 8.4, "mean_absolute_difference_in_changes_between_members_as_percent_of_their_mean_size": 30.4}}}, {"quantity": "the largest rise on the whole way from the reactants to the products, any desorption included, in eV", "methods_and_checks": ["Plane-wave PAW DFT on slabs in VASP 6.6.1, with no zero-point terms. A learned potential proposed the structures, r²SCAN+rVV10 converged them, and any other method is a single point on those. Where 17 saddles from the same search were set against experiments, mostly for small molecules on silicon and metals, r²SCAN+rVV10's energy from the gas was off by 0.38 eV on average (70% of their mean size), and too low in 16. Against seven measured activation energies of eliminations from silanes, halodisilanes and germanes in the gas, r²SCAN+rVV10 with zero-point terms was off by 0.18 eV on average (8%), and missed our mark on the changes between like reactions (0.28 eV off, or about 100% of their mean size). On those molecules ωB97M-V (7%) and CCSD(T) (5%) met our marks. The highest step of one atom's removal didn't predict the measured activation energies of eight whole etches of Si and SiO₂, and missed our mark. Three of those, all by halogens or their atoms, had a stage for which no path to a stable product was found, and the other five were off by 0.8 eV on average (about 80%). These checks, and any counts of repeated searches, are from calculations in our DFT code, another code. The quickest 26 of 28 steps that were searched afresh in both codes had the same sort of outcome, though in one a search found only a part of the path. Their r²SCAN+rVV10 barriers and other energies differed by a mean 0.018 eV (under 2%), and by at most 0.05 eV but for two reaction energies (0.13 and 0.28 eV), whose searches probably found different products. The other 2 weren't compared. RPBE has no dispersion term, so can put a state that dispersion binds, as it does a large adsorbed molecule, far too high. The methods' agreement is therefore also counted without it. A value “on a cluster” is a hybrid's on the slab, corrected to the named method on a cluster that is cut from it, and so isn't independent of that hybrid's."], "members": [{"member": "HCl", "note": "Its own record lists a doubt.", "r²SCAN+rVV10": 1.7, "CCSD(T) on a cluster": 1.97, "HSE06-D3(BJ)": 1.73, "rev-vdW-DF2": 1.61, "RPBE": 1.99, "ωB97M-V on a cluster": 1.86}, {"member": "HF", "note": "Its own record lists a doubt.", "r²SCAN+rVV10": 1.47, "CCSD(T) on a cluster": 1.76, "HSE06-D3(BJ)": 1.62, "rev-vdW-DF2": 1.42, "RPBE": 1.74, "ωB97M-V on a cluster": 1.62}, {"member": "H₂O", "note": "Its own record lists a doubt.", "r²SCAN+rVV10": 1.62, "CCSD(T) on a cluster": 1.82, "HSE06-D3(BJ)": 1.66, "rev-vdW-DF2": 1.6, "RPBE": 2.0, "ωB97M-V on a cluster": 1.71}], "agreement": {"margin": 0.03, "all methods but CCSD(T) on a cluster and RPBE and ωB97M-V on a cluster": {"on_each_member's_sign": {"agree": 3, "disagree": 0}, "on_each_pair's_order": {"agree": 2, "disagree": 0, "too_close_to_tell": 1}}, "all methods": {"on_each_member's_sign": {"agree": 3, "disagree": 0}, "on_each_pair's_order": {"agree": 2, "disagree": 0, "too_close_to_tell": 1}}, "HSE06-D3(BJ) against r²SCAN+rVV10": {"on_each_member's_sign": {"agree": 3, "disagree": 0}, "on_each_pair's_order": {"agree": 3, "disagree": 0}, "mean_difference": 0.0733, "mean_absolute_difference_as_percent_of_the_mean_size": 4.6, "mean_absolute_difference_in_changes_between_members_as_percent_of_their_mean_size": 52.2}, "rev-vdW-DF2 against r²SCAN+rVV10": {"on_each_member's_sign": {"agree": 3, "disagree": 0}, "on_each_pair's_order": {"agree": 2, "disagree": 0, "too_close_to_tell": 1}, "mean_difference": -0.0533, "mean_absolute_difference_as_percent_of_the_mean_size": 3.3, "mean_absolute_difference_in_changes_between_members_as_percent_of_their_mean_size": 30.4}, "CCSD(T) on a cluster against r²SCAN+rVV10": {"on_each_member's_sign": {"agree": 3, "disagree": 0}, "on_each_pair's_order": {"agree": 3, "disagree": 0}, "mean_difference": 0.253, "mean_absolute_difference_as_percent_of_the_mean_size": 15.9, "mean_absolute_difference_in_changes_between_members_as_percent_of_their_mean_size": 39.1}, "RPBE against r²SCAN+rVV10": {"on_each_member's_sign": {"agree": 3, "disagree": 0}, "on_each_pair's_order": {"agree": 2, "disagree": 0, "too_close_to_tell": 1}, "mean_difference": 0.313, "mean_absolute_difference_as_percent_of_the_mean_size": 19.6, "mean_absolute_difference_in_changes_between_members_as_percent_of_their_mean_size": 47.8}, "ωB97M-V on a cluster against r²SCAN+rVV10": {"on_each_member's_sign": {"agree": 3, "disagree": 0}, "on_each_pair's_order": {"agree": 3, "disagree": 0}, "mean_difference": 0.133, "mean_absolute_difference_as_percent_of_the_mean_size": 8.4, "mean_absolute_difference_in_changes_between_members_as_percent_of_their_mean_size": 30.4}}}, {"quantity": "the saddle's energy from the gas, in eV", "methods_and_checks": ["Plane-wave PAW DFT on slabs in VASP 6.6.1, with no zero-point terms. A learned potential proposed the structures, r²SCAN+rVV10 converged them, and any other method is a single point on those. Where 17 saddles from the same search were set against experiments, mostly for small molecules on silicon and metals, r²SCAN+rVV10's energy from the gas was off by 0.38 eV on average (70% of their mean size), and too low in 16. Against seven measured activation energies of eliminations from silanes, halodisilanes and germanes in the gas, r²SCAN+rVV10 with zero-point terms was off by 0.18 eV on average (8%), and missed our mark on the changes between like reactions (0.28 eV off, or about 100% of their mean size). On those molecules ωB97M-V (7%) and CCSD(T) (5%) met our marks. The highest step of one atom's removal didn't predict the measured activation energies of eight whole etches of Si and SiO₂, and missed our mark. Three of those, all by halogens or their atoms, had a stage for which no path to a stable product was found, and the other five were off by 0.8 eV on average (about 80%). These checks, and any counts of repeated searches, are from calculations in our DFT code, another code. The quickest 26 of 28 steps that were searched afresh in both codes had the same sort of outcome, though in one a search found only a part of the path. Their r²SCAN+rVV10 barriers and other energies differed by a mean 0.018 eV (under 2%), and by at most 0.05 eV but for two reaction energies (0.13 and 0.28 eV), whose searches probably found different products. The other 2 weren't compared. RPBE has no dispersion term, so can put a state that dispersion binds, as it does a large adsorbed molecule, far too high. The methods' agreement is therefore also counted without it. A value “on a cluster” is a hybrid's on the slab, corrected to the named method on a cluster that is cut from it, and so isn't independent of that hybrid's."], "members": [{"member": "HCl", "note": "Its own record lists a doubt.", "r²SCAN+rVV10": 1.58, "CCSD(T) on a cluster": 1.84, "HSE06-D3(BJ)": 1.56, "rev-vdW-DF2": 1.49, "RPBE": 1.99, "ωB97M-V on a cluster": 1.72}, {"member": "HF", "note": "Its own record lists a doubt.", "r²SCAN+rVV10": 1.35, "CCSD(T) on a cluster": 1.69, "HSE06-D3(BJ)": 1.5, "rev-vdW-DF2": 1.32, "RPBE": 1.75, "ωB97M-V on a cluster": 1.53}, {"member": "H₂O", "note": "Its own record lists a doubt.", "r²SCAN+rVV10": 1.51, "CCSD(T) on a cluster": 1.72, "HSE06-D3(BJ)": 1.54, "rev-vdW-DF2": 1.5, "RPBE": 2.02, "ωB97M-V on a cluster": 1.6}], "agreement": {"margin": 0.03, "all methods but CCSD(T) on a cluster and RPBE and ωB97M-V on a cluster": {"on_each_member's_sign": {"agree": 3, "disagree": 0}, "on_each_pair's_order": {"agree": 2, "disagree": 0, "too_close_to_tell": 1}}, "all methods": {"on_each_member's_sign": {"agree": 3, "disagree": 0}, "on_each_pair's_order": {"agree": 1, "disagree": 0, "too_close_to_tell": 2}}, "HSE06-D3(BJ) against r²SCAN+rVV10": {"on_each_member's_sign": {"agree": 3, "disagree": 0}, "on_each_pair's_order": {"agree": 2, "disagree": 0, "too_close_to_tell": 1}, "mean_difference": 0.0533, "mean_absolute_difference_as_percent_of_the_mean_size": 4.5, "mean_absolute_difference_in_changes_between_members_as_percent_of_their_mean_size": 73.9}, "rev-vdW-DF2 against r²SCAN+rVV10": {"on_each_member's_sign": {"agree": 3, "disagree": 0}, "on_each_pair's_order": {"agree": 2, "disagree": 0, "too_close_to_tell": 1}, "mean_difference": -0.0433, "mean_absolute_difference_as_percent_of_the_mean_size": 2.9, "mean_absolute_difference_in_changes_between_members_as_percent_of_their_mean_size": 34.8}, "CCSD(T) on a cluster against r²SCAN+rVV10": {"on_each_member's_sign": {"agree": 3, "disagree": 0}, "on_each_pair's_order": {"agree": 2, "disagree": 0, "too_close_to_tell": 1}, "mean_difference": 0.27, "mean_absolute_difference_as_percent_of_the_mean_size": 18.2, "mean_absolute_difference_in_changes_between_members_as_percent_of_their_mean_size": 56.5}, "RPBE against r²SCAN+rVV10": {"on_each_member's_sign": {"agree": 3, "disagree": 0}, "on_each_pair's_order": {"agree": 2, "disagree": 0, "too_close_to_tell": 1}, "mean_difference": 0.44, "mean_absolute_difference_as_percent_of_the_mean_size": 29.7, "mean_absolute_difference_in_changes_between_members_as_percent_of_their_mean_size": 47.8}, "ωB97M-V on a cluster against r²SCAN+rVV10": {"on_each_member's_sign": {"agree": 3, "disagree": 0}, "on_each_pair's_order": {"agree": 3, "disagree": 0}, "mean_difference": 0.137, "mean_absolute_difference_as_percent_of_the_mean_size": 9.2, "mean_absolute_difference_in_changes_between_members_as_percent_of_their_mean_size": 39.1}}}, {"quantity": "the adsorption energy, in eV", "methods_and_checks": ["Plane-wave PAW DFT on slabs in VASP 6.6.1, with no zero-point terms. A learned potential proposed the structures, r²SCAN+rVV10 converged them, and any other method is a single point on those. Where 17 saddles from the same search were set against experiments, mostly for small molecules on silicon and metals, r²SCAN+rVV10's energy from the gas was off by 0.38 eV on average (70% of their mean size), and too low in 16. Against seven measured activation energies of eliminations from silanes, halodisilanes and germanes in the gas, r²SCAN+rVV10 with zero-point terms was off by 0.18 eV on average (8%), and missed our mark on the changes between like reactions (0.28 eV off, or about 100% of their mean size). On those molecules ωB97M-V (7%) and CCSD(T) (5%) met our marks. The highest step of one atom's removal didn't predict the measured activation energies of eight whole etches of Si and SiO₂, and missed our mark. Three of those, all by halogens or their atoms, had a stage for which no path to a stable product was found, and the other five were off by 0.8 eV on average (about 80%). These checks, and any counts of repeated searches, are from calculations in our DFT code, another code. The quickest 26 of 28 steps that were searched afresh in both codes had the same sort of outcome, though in one a search found only a part of the path. Their r²SCAN+rVV10 barriers and other energies differed by a mean 0.018 eV (under 2%), and by at most 0.05 eV but for two reaction energies (0.13 and 0.28 eV), whose searches probably found different products. The other 2 weren't compared. RPBE has no dispersion term, so can put a state that dispersion binds, as it does a large adsorbed molecule, far too high. The methods' agreement is therefore also counted without it. A value “on a cluster” is a hybrid's on the slab, corrected to the named method on a cluster that is cut from it, and so isn't independent of that hybrid's."], "members": [{"member": "HCl", "note": "Its own record lists a doubt.", "r²SCAN+rVV10": -0.12, "CCSD(T) on a cluster": -0.12, "HSE06-D3(BJ)": -0.17, "rev-vdW-DF2": -0.12, "RPBE": 0.03, "ωB97M-V on a cluster": -0.13}, {"member": "HF", "note": "Its own record lists a doubt.", "r²SCAN+rVV10": -0.12, "CCSD(T) on a cluster": -0.08, "HSE06-D3(BJ)": -0.12, "rev-vdW-DF2": -0.11, "RPBE": 0.01, "ωB97M-V on a cluster": -0.1}, {"member": "H₂O", "note": "Its own record lists a doubt.", "r²SCAN+rVV10": -0.1, "CCSD(T) on a cluster": -0.1, "HSE06-D3(BJ)": -0.12, "rev-vdW-DF2": -0.1, "RPBE": 0.02, "ωB97M-V on a cluster": -0.11}], "agreement": {"margin": 0.03, "all methods but CCSD(T) on a cluster and RPBE and ωB97M-V on a cluster": {"on_each_member's_sign": {"agree": 3, "disagree": 0}, "on_each_pair's_order": {"agree": 0, "disagree": 0, "too_close_to_tell": 3}}, "all methods": {"on_each_member's_sign": {"agree": 0, "disagree": 0, "too_close_to_tell": 3}, "on_each_pair's_order": {"agree": 0, "disagree": 0, "too_close_to_tell": 3}}, "HSE06-D3(BJ) against r²SCAN+rVV10": {"on_each_member's_sign": {"agree": 3, "disagree": 0}, "on_each_pair's_order": {"agree": 0, "disagree": 0, "too_close_to_tell": 3}, "mean_difference": -0.0233, "mean_absolute_difference_as_percent_of_the_mean_size": 20.6, "mean_absolute_difference_in_changes_between_members_as_percent_of_their_mean_size": null}, "rev-vdW-DF2 against r²SCAN+rVV10": {"on_each_member's_sign": {"agree": 3, "disagree": 0}, "on_each_pair's_order": {"agree": 0, "disagree": 0, "too_close_to_tell": 3}, "mean_difference": 0.00333, "mean_absolute_difference_as_percent_of_the_mean_size": 2.9, "mean_absolute_difference_in_changes_between_members_as_percent_of_their_mean_size": null}, "CCSD(T) on a cluster against r²SCAN+rVV10": {"on_each_member's_sign": {"agree": 3, "disagree": 0}, "on_each_pair's_order": {"agree": 0, "disagree": 0, "too_close_to_tell": 3}, "mean_difference": 0.0133, "mean_absolute_difference_as_percent_of_the_mean_size": 11.8, "mean_absolute_difference_in_changes_between_members_as_percent_of_their_mean_size": null}, "RPBE against r²SCAN+rVV10": {"on_each_member's_sign": {"agree": 0, "disagree": 0, "too_close_to_tell": 3}, "on_each_pair's_order": {"agree": 0, "disagree": 0, "too_close_to_tell": 3}, "mean_difference": 0.133, "mean_absolute_difference_as_percent_of_the_mean_size": 117.6, "mean_absolute_difference_in_changes_between_members_as_percent_of_their_mean_size": null}, "ωB97M-V on a cluster against r²SCAN+rVV10": {"on_each_member's_sign": {"agree": 3, "disagree": 0}, "on_each_pair's_order": {"agree": 0, "disagree": 0, "too_close_to_tell": 3}, "mean_difference": 0.0, "mean_absolute_difference_as_percent_of_the_mean_size": 11.8, "mean_absolute_difference_in_changes_between_members_as_percent_of_their_mean_size": null}}}, {"quantity": "the reaction energy, in eV", "methods_and_checks": ["Plane-wave PAW DFT on slabs in VASP 6.6.1, with no zero-point terms. A learned potential proposed the structures, r²SCAN+rVV10 converged them, and any other method is a single point on those. Where 17 saddles from the same search were set against experiments, mostly for small molecules on silicon and metals, r²SCAN+rVV10's energy from the gas was off by 0.38 eV on average (70% of their mean size), and too low in 16. Against seven measured activation energies of eliminations from silanes, halodisilanes and germanes in the gas, r²SCAN+rVV10 with zero-point terms was off by 0.18 eV on average (8%), and missed our mark on the changes between like reactions (0.28 eV off, or about 100% of their mean size). On those molecules ωB97M-V (7%) and CCSD(T) (5%) met our marks. The highest step of one atom's removal didn't predict the measured activation energies of eight whole etches of Si and SiO₂, and missed our mark. Three of those, all by halogens or their atoms, had a stage for which no path to a stable product was found, and the other five were off by 0.8 eV on average (about 80%). These checks, and any counts of repeated searches, are from calculations in our DFT code, another code. The quickest 26 of 28 steps that were searched afresh in both codes had the same sort of outcome, though in one a search found only a part of the path. Their r²SCAN+rVV10 barriers and other energies differed by a mean 0.018 eV (under 2%), and by at most 0.05 eV but for two reaction energies (0.13 and 0.28 eV), whose searches probably found different products. The other 2 weren't compared. RPBE has no dispersion term, so can put a state that dispersion binds, as it does a large adsorbed molecule, far too high. The methods' agreement is therefore also counted without it. A value “on a cluster” is a hybrid's on the slab, corrected to the named method on a cluster that is cut from it, and so isn't independent of that hybrid's."], "members": [{"member": "HCl", "note": "Its own record lists a doubt.", "r²SCAN+rVV10": -0.98, "CCSD(T) on a cluster": -0.96, "HSE06-D3(BJ)": -0.96, "rev-vdW-DF2": -0.96, "RPBE": -0.61, "ωB97M-V on a cluster": -0.98}, {"member": "HF", "note": "Its own record lists a doubt.", "r²SCAN+rVV10": -1.39, "CCSD(T) on a cluster": -1.27, "HSE06-D3(BJ)": -1.18, "rev-vdW-DF2": -1.28, "RPBE": -1.12, "ωB97M-V on a cluster": -1.29}, {"member": "H₂O", "note": "Its own record lists a doubt.", "r²SCAN+rVV10": -0.97, "CCSD(T) on a cluster": -0.9, "HSE06-D3(BJ)": -0.81, "rev-vdW-DF2": -0.88, "RPBE": -0.61, "ωB97M-V on a cluster": -0.9}], "agreement": {"margin": 0.03, "all methods but CCSD(T) on a cluster and RPBE and ωB97M-V on a cluster": {"on_each_member's_sign": {"agree": 3, "disagree": 0}, "on_each_pair's_order": {"agree": 2, "disagree": 0, "too_close_to_tell": 1}}, "all methods": {"on_each_member's_sign": {"agree": 3, "disagree": 0}, "on_each_pair's_order": {"agree": 2, "disagree": 0, "too_close_to_tell": 1}}, "HSE06-D3(BJ) against r²SCAN+rVV10": {"on_each_member's_sign": {"agree": 3, "disagree": 0}, "on_each_pair's_order": {"agree": 2, "disagree": 0, "too_close_to_tell": 1}, "mean_difference": 0.13, "mean_absolute_difference_as_percent_of_the_mean_size": 11.7, "mean_absolute_difference_in_changes_between_members_as_percent_of_their_mean_size": 45.2}, "rev-vdW-DF2 against r²SCAN+rVV10": {"on_each_member's_sign": {"agree": 3, "disagree": 0}, "on_each_pair's_order": {"agree": 2, "disagree": 0, "too_close_to_tell": 1}, "mean_difference": 0.0733, "mean_absolute_difference_as_percent_of_the_mean_size": 6.6, "mean_absolute_difference_in_changes_between_members_as_percent_of_their_mean_size": 21.4}, "CCSD(T) on a cluster against r²SCAN+rVV10": {"on_each_member's_sign": {"agree": 3, "disagree": 0}, "on_each_pair's_order": {"agree": 2, "disagree": 0, "too_close_to_tell": 1}, "mean_difference": 0.07, "mean_absolute_difference_as_percent_of_the_mean_size": 6.3, "mean_absolute_difference_in_changes_between_members_as_percent_of_their_mean_size": 23.8}, "RPBE against r²SCAN+rVV10": {"on_each_member's_sign": {"agree": 3, "disagree": 0}, "on_each_pair's_order": {"agree": 2, "disagree": 0, "too_close_to_tell": 1}, "mean_difference": 0.333, "mean_absolute_difference_as_percent_of_the_mean_size": 29.9, "mean_absolute_difference_in_changes_between_members_as_percent_of_their_mean_size": 23.8}, "ωB97M-V on a cluster against r²SCAN+rVV10": {"on_each_member's_sign": {"agree": 3, "disagree": 0}, "on_each_pair's_order": {"agree": 2, "disagree": 0, "too_close_to_tell": 1}, "mean_difference": 0.0567, "mean_absolute_difference_as_percent_of_the_mean_size": 5.1, "mean_absolute_difference_in_changes_between_members_as_percent_of_their_mean_size": 23.8}}}]}